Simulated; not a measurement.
{"formula": "FrKBr2", "space_group": "R-3m", "property": "relaxed structure and formation energy", "method": {"name": "r²SCAN+rVV10", "program": "dft", "known_error": "On compounds with a large volume per atom in our tests, it missed measured formation enthalpies by 0.06 eV per atom and volumes by 1.7% on average."}, "notes": ["A learned potential took the relaxation's first steps, and DFT finished it. No distortion of lower symmetry was looked for, except any that an order of spins or orbitals brings, so the crystal may be unstable against one.", "The values with spin–orbit coupling rest on a further run, with no atom moved. All the others leave it out.", "The hull is built from a list of measured and predicted phases of these elements, in the same method. Most of those were relaxed by a learned potential and then loosely by DFT, which in a few left the potential's cell as it was.", "The formation energy is relative to bcc Fr (a calculated form, as the solid has never been made), bcc K and solid Br₂.", "Our list of phases has no other structure of this formula, so none was compared.", "Nearly all the compounds of Fr from which the hull is built are copies of like elements' compounds, so a missing competing phase is likelier than usual.", "Francium has no stable isotope, so this crystal is radioactive.", "The gap of a halide in r²SCAN+rVV10 is typically 25 to 35% too narrow, by our tests.", "With spin–orbit coupling a gap in r²SCAN+rVV10 is usually too narrow, so it needn't be nearer the real one than the gap without."], "structure": {"cell": {"a": 4.845, "c": 24.674}, "sites": [["Fr", "3a", 0, 0, 0], ["K", "3b", 0, 0, 0.5], ["Br", "6c", 0, 0, 0.2386]], "relaxed_in": "r²SCAN+rVV10", "before_relaxation": {"source": "a guess, made by putting other elements into another crystal's structure, with its cell estimated from like compounds, by learned potentials and a fit to DFT's volumes", "space_group": "R-3m", "cell": {"a": 4.964, "c": 24.557}, "sites": [["Fr", "3a", 0, 0, 0], ["K", "3b", 0, 0, 0.5], ["Br", "6c", 0, 0, 0.2405]]}}, "values": {"formation_energy_eV_per_atom": -1.946, "energy_above_hull_meV_per_atom": 40, "band_gap_eV": 4.5, "gap_is_direct": true, "least_direct_gap_eV": 4.5, "density_g_per_cm3": 4.19, "volume_Å3_per_atom": 41.8, "magnetic_order": "none", "formation_energy_with_spin_orbit_eV_per_atom": -1.945, "band_gap_with_spin_orbit_eV": 4.32, "least_direct_gap_with_spin_orbit_eV": 4.32, "dimensions_of_bonding": 3, "is_polar": false, "nearest_neighbours_Å": {"K–Br": 3.31, "Fr–Br": 3.65}, "neighbours": {"Fr": "6 Br at 3.65 Å [FrBr₆ octahedron, angles 83 to 97°]", "K": "6 Br at 3.31 Å [KBr₆ octahedron, angles 86 to 94°]", "Br": "3 K at 3.31 Å and 3 Fr at 3.65 Å"}, "lowest_mixture_of_other_formulas": [{"formula": "FrBr", "space_group": "Pm-3m", "share_of_atoms": 0.5, "formation_energy_eV_per_atom": -1.992, "structure_is_by_analogy": true}, {"formula": "KBr", "space_group": "Fm-3m", "share_of_atoms": 0.5, "formation_energy_eV_per_atom": -1.979, "structure_is_from": "the Materials Project"}], "energy_above_that_mixture_meV_per_atom": 40}, "notes_on_the_results": {"notes": ["The relaxed crystal is itself among the listed phases, one built by analogy with a form of CsKBr₂.", "No moments survive from a start with parallel spins.", "The band gap is direct, at Γ."]}, "run_times": {"relaxation_and_ground_state": ["The learned potential PET-MAD, first guess at the structure, which DFT may not use (4 atoms): 16 s on 4 vCPUs (AMD EPYC).", "r²SCAN+rVV10 single point, 2 runs (4 atoms): 10 s (32 k-points) and 26 s (50 k-points, spin-polarised) on 4 vCPUs (Intel Xeon).", "r²SCAN+rVV10 relaxation, 2 runs (4 atoms): 27 s (256 k-points, 2 steps) and 74 s (50 k-points, 8 steps) on 4 vCPUs (Intel Xeon).", "r²SCAN+rVV10 single point with band energies, 2 runs (4 atoms, 64 k-points): 10 s (bands at 3 k-points) and 14 s (bands at 48 k-points) on 4 vCPUs (Intel Xeon).", "r²SCAN+rVV10+SOC single point with band energies (4 atoms, 32 k-points, bands at 9 k-points): 38 s on 4 vCPUs (Intel Xeon).", "r²SCAN+rVV10+SOC single point with band energies (4 atoms, 32 k-points, with a search for the band edges over many further k-points): 17 s on 16 vCPUs (Intel Xeon).", "Together these used 19 vCPU-minutes."]}}